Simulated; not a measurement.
{"film": "amorphous In–Ga–Zn oxide (In:Ga:Zn = 3:1:1)", "defect": "one added H", "method": "Plane-wave PAW DFT in VASP 6.6.1, with the potentials In_d, Ga_d_GW, Zn, O and H, at 450 eV, in a periodic amorphous cell of about 72 metal atoms, made self-consistent at the one k-point (¼, ¼, ¼). Each run begins with a rough one in PBEsol, which in a charged cell gives a BRMIX warning, as it starts from neutral atoms. Every run is a single point at a structure that r²SCAN relaxed in our DFT code, in a cell that a learned potential had quenched. A defect's structure is a minimum from a search about one site. It needn't be the lowest there, nor its charge the stable one. The cell has one defect for about 100 O, and a uniform background cancels any charge. Its O are matched to the perfect film's by the least movement, which also names any vacant site, and a distance from the defect is from the nearest of that site and its H. r²SCAN and LAK are meta-GGAs, and HSE06 is a screened hybrid. A quadrupole coupling, as NMR sees it, is C_Q = eQV_zz/h, where V_zz is the largest principal value in size of the electric field gradient at the nucleus, with the atoms at rest and no spin. η is that tensor's asymmetry, from 0 to 1, and near 1 the sign of C_Q means little. Q is 2.85783 for ²H, −25.58 for ¹⁷O, 772 for ¹¹⁵In, 107 for ⁷¹Ga and 122 for ⁶⁷Zn, in mb (Pyykkö, Mol. Phys. 116, 1328, 2018), the last good to 8%. The cores are frozen, so their polarisation is left out. The atoms described are any H, any hydroxyl's O, the nearest metal to any H on metal and, where electrons are trapped, the nearby metal or pair of metals whose spheres gain most s electrons in r²SCAN. Beside an H, those must also match the metals that hold the electrons in our DFT code. If that leaves no O or no metal, the most changed one is added, which is that within 4 Å whose 1s level the defect moves most, up or down. In, Ga and Zn count as bonded to O within 2.65, 2.35 and 2.5 Å, and to H within 2.45, 2.2 and 2.25, and H to O within 1.3.", "film's_making": "The film is modelled by 8 cubic, periodic and stoichiometric cells of 168 atoms, with no surface and no hydrogen of their own. A learned potential cooled each from a melt, at 10 K/ps from 1,900 to 700 K, at no pressure. r²SCAN relaxed the cells to zero pressure, though a cube keeps a shear stress of about 1 GPa, and aged them: it put a vacancy (neutral, and +2) or a proton at each O, or a hydride beside each metal atom, relaxed, undid that and relaxed again, and kept any form that was over 0.04 eV lower with no O–O or metal–metal bond. A wider search can still find lower ones. A sputtered or ALD film isn't made so, and its structure may differ.", "known_errors": "Against PySCF's r²SCAN with all electrons in 11 small molecules, the gradients at In, Ga and Zn were on average 10 to 12% too small with the usual potentials, and 2 to 4% with semicore ones, which free the next s and p shells. With either they were about 4% too small at O, and 3% too large at H. In four cells of amorphous InGaZnO₄, semicore potentials raised In's by 10%, Ga's by 9% and Zn's by 4%. No value here is corrected for that. In five defects' cells with the usual potentials, a cutoff of 600 eV or four k-points moved an element's in r²SCAN by under 1% on average. No larger cell was tried, and no second code has repeated a film.", "lab_check": "Against seven measured couplings of Zn, Ga and O in crystalline oxides and hydroxides, r²SCAN's median miss was 20%, which misses our bar of 15%, LAK's 20% and HSE06's 18%. r²SCAN's were 20 to 26% too small at three Ga, 43% at the one Zn, and up to 17% too large at three O. With semicore potentials, which we tried afterwards, its median miss was 18%. We found none at In or H, or in a film.", "series": "Quadrupole couplings: added H atoms in amorphous In–Ga–Zn oxide (In:Ga:Zn = 3:1:1)", "cell": {"name": "cell 2, site 160", "atoms_with_no_defect": "In42 Ga14 Zn14 O98", "side_Å": 12.91, "film's_density_g/cm³": 6.27}, "charge": "−1", "hydrogen_is": "a hydroxyl", "atoms_within_4_Å_of_the_defect_or_described_below,_by_their_numbers_in_this_cell,_xyz_in_Å": "H 168: 0.00 0.00 0.00; O 113: -0.83 -0.49 -0.08; In 26: -1.91 -0.46 1.90; In 31: -1.51 0.06 -2.28; O 145: 1.95 1.95 -0.38; O 160: -1.15 2.03 -1.63; In 28: 0.76 2.35 1.75; In 14: 0.83 2.26 -2.22; O 137: 0.35 0.24 -3.29; In 2: -2.12 2.73 0.01; O 121: 1.08 0.60 3.29; O 82: -3.23 1.17 0.93; O 104: 3.20 -0.65 -1.51; In 23: 1.48 -1.52 2.96; O 86: -0.68 -1.49 3.34; O 124: -3.27 -1.69 0.74; O 93: 2.39 -3.01 0.30; Ga 55: 3.47 1.20 -1.24; O 76: 1.24 -2.74 -2.54; O 112: -3.47 -0.48 -1.80", "about_this_form": ["In r²SCAN this form's highest filled level lies over the conduction edge or within 0.3 eV of it, so in a larger cell the band may take its electrons.", "Its H is bonded as at charge +1, and metals nearby trap the two further electrons. Except in Ga-rich films with no In, such forms nearly always lie over their site's form at +1 in HSE06, even with the Fermi level at the conduction edge."], "nuclei": [{"nucleus": "²H of atom 168", "is": "a hydroxyl's H", "neighbours_(and_how_many_O_each_metal_has)": "nearest O at 0.968 and 2.78 Å; its O has In at 2.25 Å (6 O), In at 2.37 Å (6 O)", "C_Q_MHz": {"r²SCAN": 0.301, "LAK": 0.302, "HSE06": 0.302}, "η": {"r²SCAN": 0.08, "LAK": 0.08, "HSE06": 0.08}}, {"nucleus": "¹⁷O of atom 113", "is": "a hydroxyl's O", "neighbours_(and_how_many_O_each_metal_has)": "In at 2.25 Å (6 O), In at 2.37 Å (6 O); H at 0.968 Å", "from_the_defect_Å": 0.97, "in_the_perfect_film": "In at 2.06 Å (6 O), In at 2.15 Å (5 O), In at 2.19 Å (5 O)", "moved_from_there_Å": 1.94, "in_the_perfect_film_in_r²SCAN": {"C_Q_MHz": 5.33, "η": 0.8}, "C_Q_MHz": {"r²SCAN": 7.26, "LAK": 7.06, "HSE06": 7.42}, "η": {"r²SCAN": 0.79, "LAK": 0.9, "HSE06": 0.74}}, {"nucleus": "¹¹⁵In of atom 28", "is": "a metal with a share of the trapped electrons", "neighbours": "O at 2.24, 2.31, 2.34, 2.36 and 2.47 Å; nearest metal Zn at 3.04 Å", "from_the_defect_Å": 3.02, "in_the_perfect_film": "O at 2.06, 2.14, 2.27, 2.28, 2.35 and 2.37 Å; nearest metal In at 3.04 Å", "moved_from_there_Å": 0.19, "s_electrons_gained_in_r²SCAN": 0.18, "in_the_perfect_film_in_r²SCAN": {"C_Q_MHz": -302, "η": 0.54}, "C_Q_MHz": {"r²SCAN": -162, "LAK": -178, "HSE06": -180}, "η": {"r²SCAN": 0.82, "LAK": 0.72, "HSE06": 0.77}}], "other_atoms_within_4_Å": {"columns": "the atom (and its neighbours), its distance from the defect in Å, C_Q in MHz in the perfect film in r²SCAN, the same here in r²SCAN, LAK and HSE06, and η here in r²SCAN", "rows": ["In 26 (6 O, was 5 O) 2.73 199 236 236 246 0.98", "In 31 (6 O, was 5 O) 2.74 302 309 307 323 0.41", "O 145 (In2GaZn) 2.78 2.56 -2.30 -2.14 2.28 0.90", "O 160 (In3) 2.85 5.04 5.41 5.01 5.76 0.39", "In 14 (6 O) 3.27 -208 196 195 209 0.82", "O 137 (In4) 3.32 3.19 3.15 3.04 3.25 0.76", "In 2 (4 O, was 5 O) 3.46 199 -224 -221 -236 0.85", "O 121 (In4) 3.52 2.22 2.19 2.11 2.29 0.32", "O 82 (In3Ga) 3.56 2.71 -2.47 -2.30 -2.57 0.71", "O 104 (InGa2) 3.60 4.66 4.67 4.25 4.96 0.52", "In 23 (5 O) 3.64 254 261 256 281 0.54", "O 86 (In4) 3.72 2.40 2.81 2.73 2.84 0.21", "O 124 (In2Ga2) 3.75 2.92 2.06 1.95 2.16 0.67", "O 93 (In2Ga) 3.85 3.37 3.39 3.13 3.57 0.73", "Ga 55 (5 O) 3.87 7.2 6.7 6.5 6.4 0.27", "O 76 (In3Ga) 3.94 1.66 -1.70 -1.61 -1.78 0.65", "O 112 (In2GaZn) 3.94 2.94 2.34 2.18 2.43 0.44"]}, "run_times": ["r²SCAN ground state, with core levels and field gradients, in VASP, 2 runs (168 to 169 atoms): 542 to 664 s each on 16 vCPUs (AMD EPYC, Intel Xeon).", "LAK ground state, with core levels and field gradients, in VASP (169 atoms): 954 s on 16 vCPUs (AMD EPYC).", "HSE06 ground state, with core levels and field gradients, in VASP (169 atoms): 2,337 s on 16 vCPUs (Intel Xeon)."]}